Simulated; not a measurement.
{"formula": "HfSe3", "space_group": "P2_1/m", "property": "core-level shift in X-ray photoemission", "of": {"line": "Se 3d", "reference": "2H-NbSe₂, in space group 194"}, "method": {"name": "r²SCAN without spin–orbit coupling, with a core electron taken out of one atom in a supercell of 32 atoms, and the valence electrons relaxed (ΔSCF). Our own script subtracts the reference crystal's result", "program": "VASP 6.6.1, with our DFT code and pydefect 0.10.1 for a charged supercell's images", "known_error": "In our tests on 31 lines of mostly covalent crystals with a gap and no oxygen or halogen, it missed the measured shifts by 0.3 eV on average, usually too high, and by about 0.9 in diamond, AlN and ZnS, while in ionic oxides most shifts were about 1 eV too high."}, "notes": ["The hole leaves the supercell charged. The screening part includes a correction of +0.24 eV for its periodic images, with the electrons' permittivity of 6.2 to 12.0 that our DFT code gives in r²SCAN.", "Counted from the valence band's top, as the known error's measurements of such crystals are too, a shift tells as much of that top as of the atom's charge. Counted from the Fermi level, as most spectra are, the line would lie higher by up to that top's real distance from the conduction band. The top is r²SCAN's, whose error differs between kinds of state, so a small shift between two crystals with unlike tops may be the functional's.", "The sites of Se are numbered as the structure lists them, and a value without a site is the mean over its atoms.", "A positive shift is a higher binding energy than the reference's. The initial-state part is from the level's depth in the ground state, and the screening part is positive where the hole is screened less well than in the reference. Satellites, vibrations and surfaces are left out.", "The level's depth is from the crystal's own cell, and the screening part from two runs of the supercell with the same settings, with the hole and without. There the hole's atom is a species of its own, and the others may have softer PAW files.", "The reference was calculated at its measured structure.", "The remaining notes are on the crystal's structure and ground state.", "With spin–orbit coupling a gap in r²SCAN+rVV10 is usually too narrow, so it needn't be nearer the real one than the gap without."], "caution": "The crystal's structure or ground state is in some doubt; see the notes after the results.", "values": {"binding_energy_from_the_valence_band_top_eV": 53.78, "binding_energy_shift_eV": 0.68, "initial_state_part_eV": 0.15, "screening_part_eV": 0.53, "binding_energy_from_the_valence_band_top_by_site_eV": {"Se1": 54.05, "Se2": 54.04, "Se3": 53.24}, "binding_energy_shift_by_site_eV": {"Se1": 0.95, "Se2": 0.94, "Se3": 0.14}, "initial_state_part_by_site_eV": {"Se1": 0.44, "Se2": 0.43, "Se3": -0.43}, "screening_part_by_site_eV": {"Se1": 0.51, "Se2": 0.51, "Se3": 0.57}, "counted_from": "the valence band's top", "reference_counted_from": "the Fermi level"}, "structure": {"cell": {"a": 5.404, "b": 3.726, "c": 9.463, "beta": 97.66}, "sites": [["Hf", "2e", 0.2139, 0.25, 0.3435], ["Se", "2e", 0.047, 0.25, 0.8259], ["Se", "2e", 0.6118, 0.25, 0.8307], ["Se", "2e", 0.7372, 0.25, 0.4469]], "relaxed_in": "r²SCAN+rVV10", "starting_structure": "a calculated one from the Materials Project"}, "ground_state": {"method": "r²SCAN+rVV10", "program": "our DFT code", "energy_above_hull_meV_per_atom": 0, "magnetic_order": "none"}, "notes_on_the_results": {"notes": ["In r²SCAN, whose gaps are usually too narrow, the hole at Se1 and Se2 pulls an empty level down to the valence band, and 0.1 electrons fall into it. That makes the energy less sure than usual. If a real hole does so too, its line has satellites, and this is the energy of its best screened part.", "The remaining notes are on the crystal's structure and ground state.", "At its size, the gap in r²SCAN+rVV10 is typically 20 to 40% too narrow, by our tests, and can be under half the real one."]}, "run_times": {"this_property": ["Our DFT code, r²SCAN DFPT permittivity and Born charges with their ground state (8 atoms, 180 k-points, 1,728-point k-mesh for the field's response in a reduced basis): 15 min on 16 vCPUs (AMD EPYC).", "pydefect, image-charge correction: 2 s on 4 vCPUs (Intel Xeon).", "Its runs, timed or not, include those on its reference."]}}